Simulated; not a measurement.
{"material": "amorphous Hf₉₁Sc₉ oxynitride with 29% N", "family": "amorphous high-κ oxides", "design": {"base": "Hf", "second": "Sc", "second_percent": 9, "third": null, "third_percent": 0, "fourth": null, "fourth_percent": 0, "nitrogen": 29}, "nominal_atomic_percent": {"Hf": 33.61, "N": 18.29, "O": 44.78, "Sc": 3.32}, "method": "One cell of this glass, which learned potentials quenched from the melt and DFT then relaxed. One cell's values scatter about the glass's. Springs kept the hot anions from pairing. So fast a quench leaves more disorder than a real glass has, and the composition may really crystallise or unmix. VASP then calculated the cells in r²SCAN+rVV10 at one k-point, without spin. A learned potential proposes how the ions follow a strain or a field, and directions in which it slides are pinned. That can leave one cell's modulus a fifth too high. The moduli are Voigt's averages, an upper bound. Neighbours are counted within 1.32 times the cation's usual distance to its three nearest anions, and their means are over the cations. The mean bond length averages each kind of bond's median. The formation energy is from the elements' crystals and molecules, with no correction. The electrons' responses are plain r²SCAN's. The spectrum is of independent electrons on a finer mesh, with the empty bands raised by HSE06's shift. Tauc's line is fitted where α is 30,000 to 200,000 per cm, and no gap is given where it ends well below the cells' lowest transitions. The index is at 633 nm, from ε∞ in a finite field, with that spectrum's dispersion.", "check_against_measurements": {"summary": "Against measurements on dense films and bulk glasses of oxides and oxynitrides, this method's mean error, and its root-mean-square error in a change, were: density 1% low and 5% (45 cases); Young's modulus 18% low and 21% (29 cases); index 1% high and 3% (34 cases); dielectric constant κ 3% low and 37% (76 cases); Tauc gap 13% low and 23% (31 cases, and 1 with no value). Over amorphous materials of all sorts, they were 1% high and 2% for 50 bond lengths, and 1% high and 13% for 53 coordination numbers. No formation energy or thermal conductivity was compared.", "properties": {"density": {"bar": "met", "least_change_taken_as_resolved": "12%"}, "Young's modulus": {"bar": "missed, with an error in a change of 21% (23% among films), against a bar of 11% and 64% for predicting no change", "least_change_taken_as_resolved": "26%"}, "refractive index": {"bar": "missed, with an error in a change of 4.1% among films, against a bar of 3.5% and 19% for predicting no change", "least_change_taken_as_resolved": "7%"}, "dielectric constant κ": {"bar": "missed, with an error in a change of 37% (45% among films), against a bar of 15% and 90% for predicting no change", "least_change_taken_as_resolved": "57%"}, "Tauc gap": {"bar": "missed, with an error in a change of 23%, against a bar of 9% and 39% for predicting no change", "least_change_taken_as_resolved": "26%"}, "mean bond length": {"bar": "missed, with an error in a change of 2.7% among films, against a bar of 2% and 22% for predicting no change", "least_change_taken_as_resolved": "4%"}, "mean coordination number": {"bar": "missed, with an error in a change of 13% (15% among films), against a bar of 10% and 69% for predicting no change", "least_change_taken_as_resolved": "17%"}}}, "atoms_in_the_cell": {"Hf": 33, "N": 18, "O": 45, "Sc": 4}, "density_g_per_cm3": 9.074, "youngs_modulus_gpa": 158.84, "mean_coordination": 5.973, "mean_bond_length_angstrom": 2.136, "formation_energy_ev_per_atom": -3.108, "static_dielectric_constant": 21.285, "refractive_index": 2.287, "tauc_gap_ev": 3.54, "bulk_modulus_gpa": 132.496, "shear_modulus_gpa": 61.083, "electronic_dielectric_constant": 4.979, "hse06_gap_between_levels_at_gamma_ev": 3.39, "failures": [], "structure_from_the_learned_potential": {"cubic_cell_side_angstrom": 10.881, "positions_angstrom": {"Hf": [[5.272, 0.998, 8.138], [7.04, 9.23, 1.593], [1.419, 8.328, 9.048], [1.676, 5.47, 0.396], [2.597, 2.924, 9.008], [10.333, 8.187, 6.686], [2.842, 5.95, 7.982], [7.604, 7.93, 5.02], [1.619, 10.182, 1.537], [9.886, 9.914, 3.872], [4.764, 6.264, 10.65], [1.275, 4.869, 5.395], [4.57, 0.645, 0.899], [4.244, 3.608, 2.91], [5.213, 0.022, 4.641], [9.33, 1.647, 1.723], [9.517, 5.036, 2.485], [10.615, 1.812, 9.683], [0.843, 7.323, 2.998], [2.369, 1.239, 4.397], [6.397, 5.943, 2.51], [6.449, 3.478, 0.384], [4.376, 6.152, 5.215], [6.494, 5.388, 7.858], [5.334, 8.601, 7.53], [2.337, 8.63, 5.463], [1.551, 2.42, 1.291], [10.048, 9.548, 0.037], [10.104, 2.199, 4.842], [7.675, 10.686, 6.73], [7.559, 0.567, 10.174], [4.202, 8.409, 2.168], [8.108, 7.834, 9.161]], "N": [[10.774, 9.114, 2.137], [6.064, 1.155, 6.21], [9.004, 9.42, 5.749], [5.4, 10.112, 2.687], [6.204, 9.399, 5.734], [10.108, 8.253, 8.779], [5.095, 4.823, 1.331], [7.1, 3.978, 6.558], [3.641, 7.555, 6.589], [2.566, 1.032, 2.41], [8.214, 2.296, 0.196], [1.154, 9.481, 10.543], [0.142, 0.905, 0.767], [5.852, 7.52, 1.14], [4.272, 2.009, 4.371], [8.117, 6.268, 3.636], [7.194, 9.528, 8.357], [0.119, 6.121, 1.463]], "O": [[3.295, 10.406, 5.157], [9.012, 0.889, 3.572], [3.24, 4.459, 4.887], [8.396, 8.27, 0.174], [3.064, 6.822, 1.059], [4.521, 5.05, 7.118], [2.388, 8.84, 3.076], [5.997, 4.66, 9.701], [0.891, 6.434, 6.827], [9.78, 3.423, 8.841], [10.628, 3.186, 2.124], [8.979, 6.794, 6.198], [9.5, 0.138, 9.503], [5.421, 2.273, 1.822], [5.979, 7.168, 8.988], [8.522, 10.653, 1.075], [7.402, 1.36, 8.323], [4.041, 2.445, 7.663], [1.76, 4.229, 7.549], [3.343, 7.454, 9.284], [1.043, 3.519, 10.455], [8.405, 5.864, 8.593], [5.635, 1.7, 10.124], [6.096, 10.345, 0.139], [0.44, 0.405, 4.508], [9.195, 1.342, 6.362], [3.496, 9.778, 0.808], [3.308, 4.856, 9.746], [7.797, 4.782, 1.374], [2.472, 4.113, 1.944], [3.079, 1.826, 10.758], [6.292, 6.764, 6.242], [5.133, 7.27, 3.702], [1.041, 6.229, 9.427], [10.876, 5.637, 4.047], [4.315, 10.179, 8.157], [8.063, 9.031, 3.314], [2.358, 6.718, 4.439], [5.606, 4.647, 4.069], [8.902, 3.547, 3.899], [10.079, 4.055, 6.252], [1.165, 2.872, 4.814], [1.242, 1.569, 8.531], [0.333, 8.397, 4.739], [1.31, 9.137, 7.14]], "Sc": [[8.446, 4.985, 5.284], [8.475, 2.827, 7.456], [5.164, 3.116, 5.901], [10.44, 5.246, 8.177]]}}, "structure_relaxed_by_dft": {"cubic_cell_side_angstrom": 10.882, "positions_angstrom": {"Hf": [[5.262, 1.015, 8.148], [7.045, 9.236, 1.592], [1.423, 8.345, 9.047], [1.681, 5.467, 0.384], [2.578, 2.933, 9.011], [10.329, 8.187, 6.682], [2.838, 5.957, 7.979], [7.584, 7.938, 5.02], [1.613, 10.188, 1.558], [9.881, 9.906, 3.886], [4.779, 6.26, 10.636], [1.266, 4.862, 5.387], [4.562, 0.639, 0.914], [4.246, 3.612, 2.903], [5.215, 0.028, 4.636], [9.315, 1.657, 1.736], [9.529, 5.03, 2.459], [10.596, 1.823, 9.703], [0.852, 7.313, 2.986], [2.374, 1.237, 4.406], [6.403, 5.936, 2.508], [6.437, 3.463, 0.384], [4.389, 6.162, 5.206], [6.499, 5.395, 7.856], [5.321, 8.595, 7.542], [2.328, 8.631, 5.446], [1.558, 2.423, 1.29], [10.049, 9.554, 0.044], [10.116, 2.187, 4.857], [7.682, 10.69, 6.744], [7.558, 0.561, 10.17], [4.195, 8.397, 2.155], [8.119, 7.83, 9.16]], "N": [[10.776, 9.109, 2.146], [6.051, 1.161, 6.228], [8.996, 9.414, 5.75], [5.382, 10.105, 2.676], [6.199, 9.409, 5.752], [10.12, 8.262, 8.792], [5.086, 4.821, 1.325], [7.107, 3.987, 6.549], [3.632, 7.552, 6.585], [2.59, 1.036, 2.407], [8.233, 2.291, 0.167], [1.154, 9.463, 10.567], [0.134, 0.891, 0.78], [5.854, 7.51, 1.131], [4.271, 2.014, 4.377], [8.131, 6.272, 3.621], [7.188, 9.534, 8.376], [0.121, 6.133, 1.443]], "O": [[3.302, 10.402, 5.147], [9.026, 0.886, 3.59], [3.247, 4.46, 4.914], [8.385, 8.293, 0.164], [3.061, 6.824, 1.058], [4.526, 5.064, 7.129], [2.394, 8.828, 3.091], [6.01, 4.66, 9.701], [0.881, 6.425, 6.806], [9.79, 3.436, 8.835], [10.629, 3.195, 2.085], [8.968, 6.793, 6.191], [9.5, 0.137, 9.501], [5.428, 2.265, 1.836], [5.99, 7.167, 8.99], [8.513, 10.666, 1.088], [7.396, 1.372, 8.324], [4.032, 2.458, 7.676], [1.755, 4.23, 7.549], [3.363, 7.457, 9.278], [1.043, 3.517, 10.457], [8.415, 5.853, 8.588], [5.647, 1.702, 10.136], [6.091, 10.347, 0.151], [0.452, 0.394, 4.508], [9.201, 1.337, 6.378], [3.488, 9.778, 0.819], [3.303, 4.854, 9.747], [7.789, 4.739, 1.396], [2.472, 4.117, 1.945], [3.084, 1.839, 10.764], [6.278, 6.781, 6.258], [5.166, 7.291, 3.709], [1.055, 6.233, 9.41], [10.877, 5.629, 4.031], [4.317, 10.193, 8.135], [8.055, 9.043, 3.324], [2.368, 6.708, 4.436], [5.599, 4.663, 4.063], [8.931, 3.533, 3.889], [10.089, 4.053, 6.249], [1.168, 2.869, 4.804], [1.231, 1.557, 8.558], [0.326, 8.389, 4.737], [1.306, 9.128, 7.127]], "Sc": [[8.468, 4.984, 5.268], [8.474, 2.83, 7.462], [5.145, 3.127, 5.916], [10.435, 5.245, 8.176]]}}, "run_times": ["melt and quench on the learned potential PET-MAD-S 1.6 (with VASP's single points, to correct its pressure), 6 runs (100 to 103 atoms): 7,087 to 12,135 s each on 4 vCPUs (AMD EPYC).", "r²SCAN+rVV10 relaxation in VASP, 6 runs (100 to 103 atoms): 313 to 2,900 s each on 16 vCPUs (AMD EPYC, Intel Xeon).", "r²SCAN response to a field in VASP, 4 runs (100 to 103 atoms): 1,520 to 2,708 s each on 16 vCPUs (AMD EPYC).", "r²SCAN+rVV10 force constants in VASP, 4 runs (100 to 103 atoms): 795 to 1,252 s each on 16 vCPUs (AMD EPYC, Intel Xeon).", "r²SCAN+rVV10 elastic constants in VASP, 6 runs (100 to 103 atoms): 1,002 to 2,266 s each on 16 vCPUs (AMD EPYC).", "HSE06 levels in VASP, 4 runs (100 to 103 atoms): 208 to 375 s each on 16 vCPUs (AMD EPYC, Intel Xeon).", "r²SCAN optical spectrum in VASP, 4 runs (100 to 103 atoms): 626 to 718 s each on 16 vCPUs (AMD EPYC, Intel Xeon)."]}